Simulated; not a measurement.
{"formula": "Ti6MnAl2", "space_group": "P-62m", "property": "Bader charges", "method": {"name": "r²SCAN, with Bader's analysis of the density", "program": "our DFT code", "known_error": "In our tests on over 100 crystals, our DFT code's and VASP's mean charges of an element differed by 0.01 e in the median, and by about 0.3 e at most, in perchlorates, where our DFT code's match a calculation with all the electrons."}, "notes": ["A Bader charge is not an oxidation state: in a salt it's usually smaller, and in an alloy it also counts how the atoms share the space.", "Our own script averages the atoms' charges, and gives any maximum of the density on a bond between two like atoms of a non-metal or metalloid to those atoms.", "Electrons between the atoms, as in an electride, count as an atom's unless the density has a maximum there.", "The remaining notes are on the crystal's structure and ground state.", "r²SCAN can give a metal moments that are too large, or that the real one lacks, and can choose the wrong order."], "caution": "The crystal's structure or ground state is in some doubt; see the notes after the results.", "structure": {"cell": {"a": 7.492, "c": 3.05}, "sites": [["Ti", "3f", 0.3741, 0, 0], ["Ti", "3g", 0.7366, 0, 0.5], ["Mn", "1a", 0, 0, 0], ["Al", "2d", "1/3", "2/3", 0.5]], "relaxed_in": "r²SCAN", "starting_structure": "a calculated one from the Alexandria database"}, "values": {"mean_charges_e": {"Ti": 0.85, "Mn": -2.15, "Al": -1.48}, "mean_basin_volumes_Å3": {"Ti": 13.3, "Mn": 21.6, "Al": 23.5}}, "ground_state": {"method": "r²SCAN", "program": "our DFT code", "energy_above_hull_meV_per_atom": 83, "magnetic_order": "antiferromagnetic"}, "notes_on_the_results": {"notes": ["The remaining notes are on the crystal's structure and ground state.", "A non-collinear magnetic order, of which none was calculated, is likely to be lower.", "In its magnetic order, a distortion shifts atoms by up to 0.01 Å, which is averaged out in the structure that is given."]}, "run_times": {"this_property": ["Our DFT code, r²SCAN single point with Bader charges (18 atoms, 300 k-points, spin-polarised): 78 s on 16 vCPUs (AMD EPYC)."]}}